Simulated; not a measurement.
{"formula": "TbOCl", "space_group": "P4/nmm", "property": "Raman spectrum", "method": {"name": "harmonic modes at Γ, from force constants, Born charges and Raman tensors by perturbation theory in r²SCAN, with Placzek's formula for a powder's areas at 532 nm and 300 K, off resonance", "program": "Our DFT code for the Raman tensors, 0.2.0 for the vibrations, the Born charges and the permittivity for the crystal's structure, with our own scripts for the modes, their symmetries and their areas", "known_error": "In our tests on 40 insulators, half of 110 measured Raman lines were met within 1.4%, and nine in ten within 7%; the line of largest area was the one that is measured strongest in 8 of 10 crystals (whose spectra we took from memory), and no efficiency was set against a measured one."}, "notes": ["Strongest means of largest area. Widths aren't calculated, and a narrow line may stand taller.", "Only a few kinds of bond are examined in naming a mode's motion, so it may also stretch others.", "Our tests of these vibrations against measurement had no crystal with a partly filled 4f shell in the core.", "The remaining notes are on the crystal's structure and ground state.", "Tb is calculated as trivalent, with its 4f electrons held in the core, so their moment and levels are left out. Its PAW file is pslibrary's, regenerated with an added f projector that was set by agreement with VASP.", "Tb's filled 4f level can really lie above the anions' bands, and narrow the gap greatly.", "The gap in r²SCAN is usually too narrow, unless a real 4f level lies inside it."], "caution": "Some of these results are doubtful; see the notes after them.", "values": {"lines_allowed_by_symmetry": 6, "strongest_line_cm-1": 526, "strongest_line_percent_of_area": 34, "strongest_line_efficiency_1e-9_per_cm_per_sr": null, "total_efficiency_1e-9_per_cm_per_sr": null, "lines": [{"frequency_cm-1": 118, "symmetry": "Eg", "area_percent_of_strongest": 34, "kinetic_energy_and_motion": "Tb 100%"}, {"frequency_cm-1": 178, "symmetry": "A1g", "area_percent_of_strongest": 63, "kinetic_energy_and_motion": "Tb 88%"}, {"frequency_cm-1": 196, "symmetry": "Eg", "area_percent_of_strongest": 2, "kinetic_energy_and_motion": "Cl 100%"}, {"frequency_cm-1": 233, "symmetry": "A1g", "area_percent_of_strongest": 8, "kinetic_energy_and_motion": "Cl 88%"}, {"frequency_cm-1": 391, "symmetry": "B1g", "area_percent_of_strongest": 88, "kinetic_energy_and_motion": "O 100%; stretches Tb–O"}, {"frequency_cm-1": 526, "symmetry": "Eg", "area_percent_of_strongest": 100, "kinetic_energy_and_motion": "O 100%; stretches Tb–O"}], "optical_modes_by_where_symmetry_allows_them": {"Raman": "2A1g + B1g + 3Eg", "infrared": "2A2u + 2Eu"}, "mean_electronic_permittivity": 4.04}, "structure": {"origin_choice": 2, "cell": {"a": 3.903, "c": 6.687}, "sites": [["Tb", "2c", 0.25, 0.25, 0.1687], ["O", "2a", 0.75, 0.25, 0], ["Cl", "2c", 0.25, 0.25, 0.6293]], "relaxed_in": "r²SCAN", "starting_structure": "a calculated one from the Open Quantum Materials Database"}, "ground_state": {"method": "r²SCAN", "program": "our DFT code", "energy_above_hull_meV_per_atom": 0, "magnetic_order_without_4f_moments": "none"}, "notes_on_the_results": {"notes": ["The line at 391 cm⁻¹ is 88% as strong as the strongest, so a small error could make them change places.", "A separate calculation of its harmonic spectrum, by frozen waves, found no imaginary mode at its own wavevectors.", "The structure was relaxed with older ones, and in this build has forces of up to 0.31 eV/Å. The vibrations, the Born charges and the permittivity have the older ones too. That build's file for Tb also holds the 4f electrons in the core, which may make the lines too weak, so their efficiencies have no value. It would give slightly different vibrations and structure, which could change the weaker lines' areas, but all the values are for the printed structure."]}, "run_times": {"this_property": ["Our DFT code, r²SCAN DFPT Γ-point phonons, permittivity and Born charges with their ground state (6 atoms, 96 k-points, 384-point k-mesh for the field's response in a reduced basis, 1,152-point k-mesh for the sum of the electric susceptibility): 1.8 min on 4 vCPUs (Intel Xeon).", "Our DFT code, r²SCAN DFPT Raman tensors and χ⁽²⁾ with their ground state (6 atoms, 48 k-points, further k-points of its own for the field's response): 19 s on 16 vCPUs (Intel Xeon).", "Together these used 12 vCPU-minutes."]}}